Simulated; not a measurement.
{"formula": "CrPd6Te2", "space_group": "I4mm", "property": "Bader charges", "method": {"name": "r²SCAN, with Bader's analysis of the density", "program": "our DFT code", "known_error": "In our tests on over 100 crystals, our DFT code's and VASP's mean charges of an element differed by 0.01 e in the median, and by about 0.3 e at most, in perchlorates, where our DFT code's match a calculation with all the electrons."}, "notes": ["Sites are numbered by element in the order of the structure's list, and are given only where an element's atoms differ by 0.05 e or more.", "A Bader charge is not an oxidation state: in a salt it's usually smaller, and in an alloy it also counts how the atoms share the space.", "Our own script averages the atoms' charges, and gives any maximum of the density on a bond between two like atoms of a non-metal or metalloid to those atoms.", "Electrons between the atoms, as in an electride, count as an atom's unless the density has a maximum there.", "The values leave out spin–orbit coupling.", "The remaining notes are on the crystal's structure and ground state.", "r²SCAN can give a metal moments that are too large, or that the real one lacks, and can choose the wrong order."], "structure": {"cell": {"a": 4.017, "c": 20.462}, "sites": [["Cr", "2a", 0, 0, 0], ["Pd", "2a", 0, 0, 0.196], ["Pd", "2a", 0, 0, 0.4982], ["Pd", "4b", 0, 0.5, 0.0906], ["Pd", "4b", 0, 0.5, 0.4061], ["Te", "2a", 0, 0, 0.3239], ["Te", "2a", 0, 0, 0.681]], "relaxed_in": "r²SCAN", "starting_structure": "a calculated one, made by putting other elements into a structure from the Materials Project or the Crystallography Open Database and relaxing it with the learned potential PET-OMat"}, "values": {"mean_charges_e": {"Cr": 1.01, "Pd": -0.24, "Te": 0.22}, "charges_of_unlike_sites_e": {"Pd1": -0.11, "Pd2": -0.34, "Pd3": -0.25, "Pd4": -0.25}, "mean_basin_volumes_Å3": {"Cr": 11.1, "Pd": 17.0, "Te": 26.0}}, "ground_state": {"method": "r²SCAN", "program": "our DFT code", "energy_above_hull_meV_per_atom": 25, "magnetic_order": "antiferromagnetic"}, "run_times": {"this_property": ["Our DFT code, r²SCAN single point with Bader charges (18 atoms, 280 k-points, spin-polarised): 2.3 min on 16 vCPUs (AMD EPYC)."]}}